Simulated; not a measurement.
{"formula": "CaSc5Bi6", "space_group": "C2/m", "property": "optical response and colour of a metal", "method": {"name": "r²SCAN+rVV10", "program": "dft", "known_error": "In our tests on 21 metals, its reflectance near 633 nm missed the measured one by 4 percentage points in the median, but by 19 to 28 in copper, TiN and AuAl₂, and in an earlier test by 38 in VN."}, "notes": ["The spectrum is that of independent particles, without local fields or spin–orbit coupling. The free electrons' damping isn't calculated, but taken as 0.1 eV. The transitions between bands are smeared by 0.1 eV, and their lifetimes, which would smooth peaks and dips, are left out.", "A reflectance is a flat surface's at normal incidence, and the colour is that of its mirror reflection in daylight. They and ε are means over polarisations. The film is free-standing and has that mean ε, and the sunlight is AM1.5G. The sphere is far smaller than the wavelength, and a value for a range is a mean over photon energy.", "The lowest plasmon is taken as the first energy at which ε₁ rises through zero with an ε₂ under 2, or under 5 if that zero is sharp. The strongest peak of energy loss can lie far higher. Over 8 eV ε₁ often grazes zero, so the plasmon can be many eV wide, and another zero could have counted. Its energy hasn't been tested against measurement."], "structure": {"cell": {"a": 7.416, "b": 12.837, "c": 7.414, "beta": 109.47}, "sites": [["Ca", "2a", 0, 0, 0], ["Sc", "2d", 0, 0.5, 0.5], ["Sc", "4g", 0, 0.3315, 0], ["Sc", "4h", 0, 0.1614, 0.5], ["Bi", "4i", 0.261, 0, 0.7468], ["Bi", "8j", 0.241, 0.3275, 0.7422]], "relaxed_in": "r²SCAN+rVV10", "starting_structure": "a calculated one from the Alexandria database"}, "values": {"unscreened_plasma_energy_of_free_electrons_eV": 2.85, "polarisation_of_plasmon_and_onset": "none, as they are those of the mean ε", "lowest_plasmon_eV": 14.82, "interband_onset_eV": 0.42, "reflectance_percent": {"450 nm": 46, "550 nm": 45, "633 nm": 44, "650 nm": 44}, "permittivity_at_633_nm": {"ε1": 7.7, "ε2": 15}, "interband_ε2": {"0.5 eV": 4.0, "0.75 eV": 14, "1 eV": 19, "1.25 eV": 17, "1.5 eV": 15, "2 eV": 15, "3 eV": 14, "5 eV": 9.8}, "colour_CIELAB": {"L*": 72, "a*": -1, "b*": -1, "C*": 1}, "sunlight_absorbed_by_an_opaque_piece_percent": 55, "daylight_through_a_10_nm_film_percent": 28, "width_of_hyperbolic_range_eV": 0.0, "absorption_of_a_small_sphere_in_water_um2_per_um3": {"400 to 700 nm": 13, "700 to 1350 nm": 5.4}, "mean_interband_ε2_from_800_to_2500_nm": 15}, "ground_state": {"method": "r²SCAN+rVV10", "program": "dft", "energy_above_hull_meV_per_atom": 20, "magnetic_order": "none"}, "notes_on_the_results": {"notes": ["The mean ε₁ first rises through zero at 0.50 eV, but with an ε₂ of 10 that is too damped to count as a plasmon. The lowest zero that is sharp, or has little loss, is the plasmon at 14.82 eV.", "Up to 8 eV, the mean ε₂ of the transitions between bands has local peaks of 21 at 1.1 eV and 10 at 5.2 eV. It first reaches 1 at 0.42 eV. A clear window, in which it stays under 1 just above the plasmon, is looked for only where the plasmon lies under 5 eV.", "The absorption of a small sphere of it in water has no strong, clear peak between 0.5 and 5 eV, but rises to 49 μm² per μm³ by 5 eV. The sphere's plasmon needs ε₁ near −3.5 and a small ε₂.", "From 3.93 eV to 4.04 eV, ε₁ is negative for one polarisation and positive for another, and that is the widest of several such stretches. But to count as hyperbolic it has to be larger in size than ε₂ in both, and no such range is 0.05 eV wide. Within that stretch it comes nearest at 3.98 eV, where ε is −0.22 + 8.5i at 40° from c and 0.20 + 8.5i at 21° from a."]}, "run_times": {"this_property": ["r²SCAN+rVV10 single point with independent-particle optics (12 atoms, 192 k-points, 199 bands, k·p interpolation between the k-points): 77 s on 16 vCPUs (AMD EPYC)."]}}